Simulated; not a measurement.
{"formula": "La4Ti3O12", "space_group": "R-3", "property": "core-level shift in X-ray photoemission", "of": {"line": "La 3d", "reference": "fcc lanthanum, in space group 225"}, "method": {"name": "r²SCAN without spin–orbit coupling, with a core electron taken out of one atom in a supercell of 76 atoms, and the valence electrons relaxed (ΔSCF). Our own script subtracts the reference crystal's result", "program": "VASP 6.6.1, with our DFT code and pydefect 0.10.1 for a charged supercell's images", "known_error": "We have set no line of La against a measurement, and it may miss by more than other elements' did. In our tests on 16 lines of oxides with a gap, 11 shifts were 0.4 to 1.5 eV above the measured ones, by 1.1 on average, and the others, which were Ti's and those of the narrow-gap Bi₂O₂Se, were up to 0.8 below them."}, "notes": ["The hole leaves the supercell charged. The screening part includes a correction of +0.39 eV for its periodic images, with the electrons' permittivity of 5.0 to 5.7 that our DFT code gives in r²SCAN.", "Counted from the valence band's top, as the known error's measurements of such crystals are too, a shift tells as much of that top as of the atom's charge. Counted from the Fermi level, as most spectra are, the line would lie higher by up to that top's real distance from the conduction band. The top is r²SCAN's, whose error differs between kinds of state, so a small shift between two crystals with unlike tops may be the functional's.", "A real line of La is often split, since a hole can change the filling of the f shell or couple to it, and this gives only one energy for it. The shell needn't screen the hole here as it does in the reference, which can itself shift the line by 1 eV or more. In our tests, a second code's shift was 0.7 eV lower than VASP's for La in LaN, and 1.2 for Ce in CeO₂.", "The sites of La are numbered as the structure lists them, and a value without a site is the mean over its atoms.", "A positive shift is a higher binding energy than the reference's. The initial-state part is from the level's depth in the ground state, and the screening part is positive where the hole is screened less well than in the reference. Satellites, vibrations and surfaces are left out.", "The level's depth is from the crystal's own cell, and the screening part from two runs of the supercell with the same settings, with the hole and without. There the hole's atom is a species of its own, and the others may have softer PAW files.", "The reference was calculated at its structure as relaxed in r²SCAN.", "The remaining notes are on the crystal's structure and ground state.", "In a wide-gap oxide of Ti, V, Nb, Ta, Mo or W, the gap in r²SCAN is typically 0 to 15% below the measured edge of absorption, by our tests."], "values": {"binding_energy_shift_eV": 0.59, "initial_state_part_eV": -3.18, "screening_part_eV": 3.77, "binding_energy_shift_by_site_eV": {"La1": 0.64, "La2": 0.53}, "initial_state_part_by_site_eV": {"La1": -3.07, "La2": -3.29}, "screening_part_by_site_eV": {"La1": 3.71, "La2": 3.82}, "counted_from": "the valence band's top", "reference_counted_from": "the Fermi level"}, "structure": {"cell": {"a": 5.562, "c": 26.213}, "sites": [["La", "6c", 0, 0, 0.134], ["La", "6c", 0, 0, 0.2877], ["Ti", "3a", 0, 0, 0], ["Ti", "6c", 0, 0, 0.4245], ["O", "18f", -0.001, 0.4408, 0.2921], ["O", "18f", 0.0057, 0.5698, 0.8778]], "relaxed_in": "r²SCAN", "starting_structure": "a measured one from the Crystallography Open Database"}, "ground_state": {"method": "r²SCAN", "program": "our DFT code", "energy_above_hull_meV_per_atom": 9, "magnetic_order": "none"}, "notes_on_the_results": {"notes": ["Only the shift is given, since we have no measured line of the reference to set a scale."]}, "run_times": {"this_property": ["Our DFT code, r²SCAN DFPT permittivity and Born charges with their ground state (19 atoms, 49 k-points, 49-point k-mesh for the density and further k-points of its own for the field's response): 10 s on 16 vCPUs (AMD EPYC).", "pydefect, image-charge correction: 1 s on 4 vCPUs (AMD EPYC).", "Its runs, timed or not, include those on its reference."]}}